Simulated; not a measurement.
{"series": "The resistance of grain boundaries in Nb (bcc): symmetric tilt about [001]", "what_changes": "the tilt angle, which is 0° on (100). A member keeps its usual name, which may be another description of the same boundary.", "about": "These values are gathered from the members' own records, and the series may have further members that aren't given here. A pair of members is compared in the methods that have both. The methods disagree on it if two put it in opposite orders, each by more than any stated margin, and it's otherwise too close to tell if one is within that margin. Signs are counted likewise. A percentage is null where the mean size is within the margin. Agreement between methods doesn't show that they're right.", "quantities": [{"quantity": "the specific resistance at 300 K, in fΩ m²", "methods_and_checks": ["Landauer transmission from plane-wave DFT, in r²SCAN, PBEsol and LAK (the meta-GGA of Lebeda, Aschebrock and Kümmel), across one flat, ordered boundary that r²SCAN relaxed from potentials' proposals. The resistance leaves out the perfect crystals' ballistic one. This method missed its lab check. As a share of what measured polycrystals show for each boundary crossed, which is itself uncertain by up to twofold, the median resistance of clean coincidence boundaries was about 90% in Al, 20% in Cu and 20% in Ni. Against less certain measurements it was about 50% in Au and 80% in Mo. Aluminium's coherent twin resisted 9 times as much as in its one measurement, in each of two programs. Earlier studies by this method missed too, as real boundaries in bulk metals resisted more than the calculated ones."], "members": [{"member": "Σ41 (910)[001] symmetric tilt boundary, at 12.7°", "note": "The bicrystal in which it was searched was distorted even in its grains' middles, so thicker grains may have another form.", "r²SCAN": 0.385, "PBEsol": 0.37, "LAK": 0.401}, {"member": "Σ13 (510)[001] symmetric tilt boundary, at 22.6°", "r²SCAN": 0.443, "PBEsol": 0.434, "LAK": 0.455}, {"member": "Σ17 (410)[001] symmetric tilt boundary, at 28.1°", "note": "The bicrystal in which it was searched was distorted even in its grains' middles, so thicker grains may have another form.", "r²SCAN": 0.537, "PBEsol": 0.517, "LAK": 0.561}, {"member": "Σ5 (310)[001] symmetric tilt boundary, at 36.9°", "r²SCAN": 0.532, "PBEsol": 0.512, "LAK": 0.557}, {"member": "Σ29 (730)[001] symmetric tilt boundary, at 46.4°", "note": "The bicrystal in which it was searched was distorted even in its grains' middles, so thicker grains may have another form.", "r²SCAN": 0.63, "PBEsol": 0.607, "LAK": 0.659}, {"member": "Σ5 (210)[001] symmetric tilt boundary, at 53.1°", "r²SCAN": 0.52, "PBEsol": 0.502, "LAK": 0.54}, {"member": "Σ17 (530)[001] symmetric tilt boundary, at 61.9°", "r²SCAN": 0.552, "PBEsol": 0.536, "LAK": 0.569}, {"member": "Σ13 (320)[001] symmetric tilt boundary, at 67.4°", "r²SCAN": 0.5, "PBEsol": 0.488, "LAK": 0.516}, {"member": "Σ37 (750)[001] symmetric tilt boundary, at 71.1°", "r²SCAN": 0.484, "PBEsol": 0.474, "LAK": 0.497}, {"member": "Σ25 (430)[001] symmetric tilt boundary, at 73.7°", "r²SCAN": 0.473, "PBEsol": 0.46, "LAK": 0.487}], "agreement": {"margin": 0.02, "all methods": {"on_each_member's_sign": {"agree": 10, "disagree": 0}, "on_each_pair's_order": {"agree": 37, "disagree": 0, "too_close_to_tell": 8}}, "PBEsol against r²SCAN": {"on_each_member's_sign": {"agree": 10, "disagree": 0}, "on_each_pair's_order": {"agree": 37, "disagree": 0, "too_close_to_tell": 8}, "mean_difference": -0.0156, "mean_absolute_difference_as_percent_of_the_mean_size": 3.1, "mean_absolute_difference_in_changes_between_members_as_percent_of_their_mean_size": 7.3}, "LAK against r²SCAN": {"on_each_member's_sign": {"agree": 10, "disagree": 0}, "on_each_pair's_order": {"agree": 37, "disagree": 0, "too_close_to_tell": 8}, "mean_difference": 0.0186, "mean_absolute_difference_as_percent_of_the_mean_size": 3.7, "mean_absolute_difference_in_changes_between_members_as_percent_of_their_mean_size": 8.7}}}]}